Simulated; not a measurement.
{"formula": "TiSnS4", "space_group": "C2/m", "property": "a calculation that gave no result", "of": {"calculation": "the electrons' response", "settings": {"functional": "hse06"}}, "method": {"name": "the electrons' response in HSE06, for the crystal as relaxed in r²SCAN+rVV10", "program": "dft"}, "notes": ["The remaining notes are on the crystal's structure and ground state.", "The ground state's two gaps alone don't show whether spin–orbit coupling has inverted the bands."], "caution": "The crystal's structure or ground state is in some doubt; see the notes after the results.", "structure": {"cell": {"a": 13.17, "b": 3.535, "c": 6.239, "beta": 117.33}, "sites": [["Ti", "2a", 0, 0, 0], ["Sn", "2d", 0, 0.5, 0.5], ["S", "4i", 0.1229, 0, 0.4444], ["S", "4i", 0.38, 0, 0.0343]], "relaxed_in": "r²SCAN+rVV10", "starting_structure": "a calculated one from the Alexandria database"}, "ground_state": {"method": "r²SCAN+rVV10", "program": "dft", "energy_above_hull_meV_per_atom": 74, "magnetic_order": "none"}, "notes_on_the_results": {"notes": ["It was stopped before it finished.", "The remaining notes are on the crystal's structure and ground state.", "The ground state's bands, in r²SCAN+rVV10, touch or overlap only slightly, and that functional can close a real gap."]}, "run_times": {"this_calculation": ["HSE06 single point (6 atoms, 60 k-points): 7.0 min on 16 vCPUs (AMD EPYC).", "HSE06 DFPT permittivity and Born charges with their ground state (6 atoms, 60 k-points): 25 min on 16 vCPUs (AMD EPYC).", "HSE06 DFPT permittivity and Born charges with their ground state, unfinished (6 atoms, 288 k-points): 5.0 h on 16 vCPUs (Intel Xeon).", "Together these used 89 vCPU-hours."]}}